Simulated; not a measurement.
{"formula": "SrCr4Se8", "space_group": "R-3m", "property": "phonon spectrum", "method": {"name": "harmonic phonons by finite displacements in r²SCAN+rVV10", "program": "The DFT code for the forces and phonopy 4.13 for the interpolation, with our own scripts for the force constants and sums", "known_error": "In our tests on crystals that r²SCAN makes magnetic metals, the highest optical frequency at Γ, without any longitudinal shift, was typically 4% from the measured one and at worst 19% (12 crystals), but it gave a stable ferromagnet (hcp Co) a large imaginary mode in two programs."}, "notes": ["The force constants are from frozen waves at 4 distinct wavevectors, on a superlattice that is at least 14 Å across. The softest waves were calculated again with more k-points.", "The electrons are smeared by 0.15 eV, which weakens any anomaly that comes from the Fermi surface.", "The sums over the modes are given whether or not the crystal survives to each temperature, and leave out anharmonicity, thermal expansion, the electrons' part and the spins' part.", "The k-points can move a metal's low modes far: in our tests a denser mesh raised one by half in one metal, and made a large imaginary one real in another.", "An instability that the Fermi surface causes between the calculated wavevectors could be missed, as could a weak one to a uniform strain.", "The Debye temperature is that of a Debye spectrum with the same mean frequency, and can lie far from the usual one, which rests on the sound waves.", "The dispersion's lines are in the reciprocal axes of the conventional cell, and run from Γ up to the wave that doubles the primitive cell. A point with * is interpolated, which is least sure for the lowest branches, and can make a real mode imaginary.", "Wavevectors q are in the reciprocal axes of the conventional cell.", "The remaining notes are on the crystal's structure and ground state.", "Without a U, r²SCAN+rVV10 can turn an insulating sulfide or selenide with moments into a metal, as r²SCAN did GaV₄S₈ in our tests, though most such metals had no gap in HSE06 either.", "r²SCAN+rVV10 can give a metal moments that are too large, or that the real one lacks, and can choose the wrong order."], "caution": "The crystal's structure or ground state is in some doubt; see the notes after the results.", "structure": {"cell": {"a": 7.122, "c": 21.967}, "sites": [["Sr", "3a", 0, 0, 0], ["Cr", "3b", 0, 0, 0.5], ["Cr", "9d", 0.5, 0, 0.5], ["Se", "6c", 0, 0, 0.2334], ["Se", "18h", 0.1642, 0.8358, 0.5656]], "relaxed_in": "r²SCAN+rVV10", "starting_structure": "a calculated one from the Alexandria database"}, "values": {"has_imaginary_modes": false, "highest_frequency_cm-1": 273, "optical_frequencies_at_gamma_cm-1": [59, 61, 61, 71, 71, 97, 105, 108, 108, 133, 133, 137, 143, 143, 149, 156, 156, 163, 170, 170, 173, 181, 181, 189, 189, 211, 217, 217, 226, 227, 230, 230, 239, 268, 270, 270], "frequencies_at_zone_boundary_cm-1": {"q = (0, 0, 3/2)": [24, 24, 38, 71, 71, 72, 74, 74, 96, 104, 104, 116, 133, 133, 134, 137, 143, 143, 146, 146, 149, 170, 170, 173, 187, 187, 188, 188, 216, 216, 220, 226, 226, 229, 229, 238, 270, 270, 273], "q = (0, 1/2, 1)": [33, 45, 51, 60, 64, 69, 77, 78, 80, 95, 98, 108, 133, 135, 140, 146, 146, 148, 151, 152, 161, 161, 164, 176, 181, 188, 194, 202, 215, 222, 228, 233, 233, 233, 242, 247, 262, 266, 269], "q = (1/2, 0, 1/2)": [43, 58, 63, 65, 68, 70, 76, 84, 85, 97, 107, 111, 113, 132, 132, 139, 140, 146, 148, 148, 155, 161, 164, 167, 187, 194, 199, 210, 215, 222, 230, 232, 233, 234, 241, 248, 263, 269, 272]}, "dispersion_cm-1": {"(ζ, 0, 0)": {"ζ = 0": [0, 0, 0, 59, 61, 61, 71, 71, 97, 105, 108, 108, 133, 133, 137, 143, 143, 149, 156, 156, 163, 170, 170, 173, 181, 181, 189, 189, 211, 217, 217, 226, 227, 230, 230, 239, 268, 270, 270], "ζ = 3/4*": [32, 41, 52, 63, 66, 72, 77, 81, 87, 91, 103, 109, 129, 133, 139, 139, 141, 146, 147, 150, 158, 166, 167, 170, 187, 189, 191, 201, 213, 220, 225, 229, 230, 231, 236, 238, 267, 270, 272], "ζ = 3/2": [33, 45, 51, 60, 64, 69, 77, 78, 80, 95, 98, 108, 133, 135, 140, 146, 146, 148, 151, 152, 161, 161, 164, 176, 181, 188, 194, 202, 215, 222, 228, 233, 233, 233, 242, 247, 262, 266, 269]}, "(ζ, ζ, 0)": {"ζ = 0": [0, 0, 0, 59, 61, 61, 71, 71, 97, 105, 108, 108, 133, 133, 137, 143, 143, 149, 156, 156, 163, 170, 170, 173, 181, 181, 189, 189, 211, 217, 217, 226, 227, 230, 230, 239, 268, 270, 270], "ζ = 1/3*": [45, 51, 54, 69, 70, 75, 78, 82, 83, 86, 99, 100, 123, 136, 137, 145, 146, 148, 150, 151, 155, 162, 163, 165, 188, 194, 198, 203, 222, 223, 228, 232, 232, 239, 240, 248, 263, 266, 269], "ζ = 1/2": [33, 45, 51, 60, 64, 69, 77, 78, 80, 95, 98, 108, 133, 135, 140, 146, 146, 148, 151, 152, 161, 161, 164, 176, 181, 188, 194, 202, 215, 222, 228, 233, 233, 233, 242, 247, 262, 266, 269]}, "(0, 0, ζ)": {"ζ = 0": [0, 0, 0, 59, 61, 61, 71, 71, 97, 105, 108, 108, 133, 133, 137, 143, 143, 149, 156, 156, 163, 170, 170, 173, 181, 181, 189, 189, 211, 217, 217, 226, 227, 230, 230, 239, 268, 270, 270], "ζ = 3/4*": [18, 18, 29, 64, 67, 67, 71, 71, 97, 106, 106, 108, 133, 133, 137, 143, 143, 149, 151, 151, 151, 170, 170, 173, 184, 184, 188, 188, 216, 217, 217, 226, 227, 230, 230, 239, 270, 270, 271], "ζ = 3/2": [24, 24, 38, 71, 71, 72, 74, 74, 96, 104, 104, 116, 133, 133, 134, 137, 143, 143, 146, 146, 149, 170, 170, 173, 187, 187, 188, 188, 216, 216, 220, 226, 226, 229, 229, 238, 270, 270, 273]}}, "density_of_states": {"bin_width_cm-1": 20, "percent_of_modes": [0, 3, 4, 12, 8, 4, 7, 16, 8, 8, 5, 15, 2, 8]}, "mean_frequency_cm-1": 156, "mean_frequency_by_element_cm-1": {"Sr": 99, "Cr": 196, "Se": 143}, "debye_temperature_of_the_mean_frequency_K": 299, "widest_gap_cm-1": 14, "branch_groups": [{"branches": 36, "range_cm-1": [0, 248], "kinetic_energy_percent": {"Se": 64, "Cr": 27}}, {"branches": 3, "range_cm-1": [262, 273], "kinetic_energy_percent": {"Cr": 73, "Se": 27}}], "zero_point_energy_meV_per_atom": 29.0, "vibrational_free_energy_meV_per_atom": {"50 K": 28, "100 K": 24, "200 K": 3, "298 K": -29, "600 K": -171, "1000 K": -418}, "vibrational_entropy_J_per_K_mol_atoms": {"50 K": 4.5, "100 K": 13.0, "200 K": 26.6, "298 K": 35.8, "600 K": 52.7, "1000 K": 65.4}, "isochoric_heat_capacity_J_per_K_mol_atoms": {"50 K": 8.0, "100 K": 16.5, "200 K": 22.2, "298 K": 23.6, "600 K": 24.6, "1000 K": 24.8}, "isochoric_specific_heat_at_298_K_J_per_g_K": 0.331, "mean_on_site_force_constant_N_per_m": {"Sr": 62, "Cr": 133, "Se": 111}, "rms_displacement_along_one_axis_at_298_K_Å": {"Sr": 0.128, "Cr": 0.108, "Se": 0.107}, "rms_displacement_along_one_axis_at_0_K_Å": {"Sr": 0.049, "Cr": 0.047, "Se": 0.044}, "rms_displacement_by_axis_at_298_K_Å": {"Sr": {"c": 0.101, "perpendicular to c": 0.14}, "Cr": {"c": 0.122, "perpendicular to c": 0.1}, "Se": {"c": 0.119, "perpendicular to c": 0.101}}}, "ground_state": {"method": "r²SCAN+rVV10", "program": "dft", "energy_above_hull_meV_per_atom": 42, "magnetic_order": "ferromagnetic", "kind_of_order_is_decided_in_this_method": false}, "notes_on_the_results": {"notes": ["The zone's boundary is listed only where a wave doubles the cell. The softest mode there has 75% of its kinetic energy on Se and 25% on Cr, and moves the atoms mostly perpendicular to c.", "The forces are those of its calculated ferromagnetic order at 0 K.", "The remaining notes are on the crystal's structure and ground state.", "The magnetic order is undecided, since the lowest states are too close to rank with confidence."]}, "run_times": {"this_property": ["r²SCAN+rVV10 single point, 53 runs (spin-polarised): from 19 s (13 atoms, 128 k-points) to 5.1 min (26 atoms, 200 k-points) on 16 vCPUs (AMD EPYC), summing to 1.9 h.", "phonopy, phonon spectrum and thermal properties from given force constants (13 atoms): 2 s on 4 vCPUs (AMD EPYC).", "phonopy, phonon density of states from given force constants (13 atoms): 3 s on 4 vCPUs (AMD EPYC).", "phonopy, phonon dispersion from given force constants (13 atoms): 3 s on 4 vCPUs (AMD EPYC).", "Together these used 30 vCPU-hours."]}}